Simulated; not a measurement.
{"formula": "AgCdInS3", "space_group": "Cm", "property": "point defect", "of": {"defect": "F on S's site", "site": ["S", "2a", 0.5004, 0, 0.2547]}, "method": {"name": "HSE06 supercell at one k-point, with the atoms held where r²SCAN+rVV10 left them after a search in PBEsol, and corrected for its size", "program": "VASP 6.6.1, with our DFT code for the band gap and the permittivities, and pydefect 0.10.1 for the correction"}, "notes": ["Charges from +1 to −1 were calculated, in a supercell of 48 atoms whose images lie 10.0 Å apart. There, at one mean-value k-point, away from Γ, VASP relaxed 13 defect structures with PBEsol, and then, with r²SCAN+rVV10, the best at each charge that the defect held. A relaxation stops, often at its first step in the second functional, once it is predicted to gain under 4 meV more in the first or 8 meV in the second, and that gain is counted. One that runs out of steps may have up to 50 meV left. The size correction (after Kumagai and Oba) uses a static permittivity of 9.2 to 10.3 by axis. Of three sites it is on the one that is lowest at a charge of +1, by 0.27 and 0.35 eV in PBEsol. Its other charges were started only there, and on another site its levels may differ.", "Only the nearest neighbours are listed, so longer bonds may be left out.", "A shallow level's depth isn't the hybrid's own, since the model takes its mass and permittivity from the study in r²SCAN.", "The remaining notes are on the crystal's structure and ground state.", "r²SCAN+rVV10 puts Cu's and Ag's filled d levels too high, so such a compound's gap is typically 0.6 to 1.1 eV too narrow, and can close."], "structure": {"cell": {"a": 13.647, "b": 4.076, "c": 5.87, "beta": 115.59}, "sites": [["Ag", "2a", 0, 0, 0], ["Cd", "2a", 0.3358, 0, 0.3373], ["In", "2a", 0.6627, 0, 0.6511], ["S", "2a", 0.167, 0, 0.9073], ["S", "2a", 0.5004, 0, 0.2547], ["S", "2a", 0.829, 0, 0.5848]], "relaxed_in": "r²SCAN+rVV10", "starting_structure": "a calculated one, made by putting other elements into a structure from the Materials Project or the Crystallography Open Database and relaxing it with the learned potential PET-OMat"}, "values": {"host_band_gap_eV": 1.25, "stable_charges": [1, 0], "transition_levels": [{"charges": "+1/0", "above_valence_band_eV": 1.23, "below_conduction_band_eV": 0.02, "kind": "shallow donor"}]}, "ground_state": {"method": "r²SCAN+rVV10", "program": "our DFT code", "energy_above_hull_meV_per_atom": 20, "magnetic_order": "none"}, "notes_on_the_results": {"notes": ["VASP then ran HSE06 on three of the defect's structures and on the perfect cell, with the atoms held. Those are the states that were stable in r²SCAN or might become so, and the hybrid hasn't tested any other charge. The valence-band top is the perfect cell's highest level, moved by r²SCAN's step from its k-point to the true top, and the gap of 1.3 eV is HSE06's by our DFT code.", "As the Fermi level rises through the gap, the defect's charge goes from +1 to 0. (+1/0) is shallow: no deeper state of its electron was found, and a hydrogen-like model with a calculated band mass of 0.15 free-electron masses binds it by roughly 0.022 eV. No negative state was found to be stable in the gap (though the crossing (+1/−1) lies only 0.29 eV inside the conduction band).", "Counting from the valence-band top, the study from r²SCAN+rVV10's energies, in the same gap, has (+1/0) shallow, about 0.022 eV from the conduction-band bottom by a hydrogen-like model.", "At a charge of +1, it has 1 In at 2.08 Å and 1 Cd at 2.27 Å, where S had 1 In at 2.42 Å, 1 Cd at 2.49 Å and 2 Ag at 2.53 Å (of which 2 Ag are now 3.54 Å away), and lies 0.7 Å off the site."], "on_the_method": {"known_error": "Twenty donors' levels were 0.13 eV from measured ones on average, but the eight deeper than 0.1 eV were 0.3 off and the worst 1.2."}}, "run_times": {"this_property": ["Our DFT code, r²SCAN single point, 2 runs (6 atoms): 6 s (64 k-points) and 18 s (243 k-points) on 4 vCPUs (Intel Xeon).", "Our DFT code, r²SCAN single point with band energies, 2 runs (6 atoms, 144 k-points): 10 s (bands at 10 k-points) and 29 s (bands at 283 k-points) on 4 vCPUs (Intel Xeon).", "Our DFT code, HSE06 single point with band energies (6 atoms, 135 k-points, bands at 1 k-point): 2.4 min on 16 vCPUs (Intel Xeon).", "Our DFT code, r²SCAN single point with band energies (6 atoms, 135 k-points, bands at 4 k-points): 5 s on 4 vCPUs (Intel Xeon 6975P-C).", "Our DFT code, r²SCAN DFPT Γ-point phonons, permittivity and Born charges with their ground state (6 atoms, 243 k-points, further k-points of its own for the field's response): 7 s on one H100 GPU.", "pydefect, finite-size charge corrections, 17 runs: 2 to 3 s each on 4 vCPUs, summing to 46 s.", "Its runs, timed or not, include those on the perfect crystal, and the semilocal search for the defect's structures."]}}